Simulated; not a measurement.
{"formula": "Mg3In2Ga4", "space_group": "C2/c", "property": "Bader charges", "method": {"name": "r²SCAN, with Bader's analysis of the density", "program": "our DFT code", "known_error": "In our tests on over 100 crystals, our DFT code's and VASP's mean charges of an element differed by 0.01 e in the median, and by about 0.3 e at most, in perchlorates, where our DFT code's match a calculation with all the electrons."}, "notes": ["Sites are numbered by element in the order of the structure's list, and are given only where an element's atoms differ by 0.05 e or more.", "A Bader charge is not an oxidation state: in a salt it's usually smaller, and in an alloy it also counts how the atoms share the space.", "Our own script averages the atoms' charges, and gives any maximum of the density on a bond between two like atoms of a non-metal or metalloid to those atoms.", "Electrons between the atoms, as in an electride, count as an atom's unless the density has a maximum there."], "values": {"mean_charges_e": {"Mg": 1.51, "In": -0.6, "Ga": -0.83}, "charges_of_unlike_sites_e": {"Mg1": 1.47, "Mg2": 1.53, "Ga1": -0.91, "Ga2": -0.76}, "mean_basin_volumes_Å3": {"Mg": 7.1, "In": 29.7, "Ga": 25.5}}, "structure": {"cell": {"a": 14.18, "b": 10.056, "c": 5.219, "beta": 100.7}, "sites": [["Mg", "4e", 0, 0.1379, 0.25], ["Mg", "8f", 0.1553, 0.3813, 0.1044], ["In", "8f", 0.1254, 0.1139, 0.8056], ["Ga", "8f", 0.0494, 0.3764, 0.5475], ["Ga", "8f", 0.2459, 0.1394, 0.3496]], "relaxed_in": "r²SCAN", "starting_structure": "a calculated one from the Alexandria database"}, "ground_state": {"method": "r²SCAN", "program": "our DFT code", "energy_above_hull_meV_per_atom": 96, "magnetic_order": "none"}, "run_times": {"this_property": ["Our DFT code, r²SCAN single point with Bader charges (18 atoms, 288 k-points): 27 s on 16 vCPUs (AMD EPYC)."]}}